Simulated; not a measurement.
{"formula": "ScZrAuIn", "space_group": "P4mm", "property": "orbital make-up of the electronic states", "method": {"name": "r²SCAN, with Löwdin's projections of the states", "program": "our DFT code", "known_error": "In our tests on 61 crystals, our DFT code and VASP agreed within 0.05 eV on a centre and 1 point on a share nine times in ten, but another choice of orbitals often changes a share by 10 to 60% of itself, and typically moves a centre by 0.1 eV, or by 0.3 for an early metal's d and 0.7 for a metal's p."}, "notes": ["Our DFT code projects the states on free atoms' orbitals, made orthogonal by Löwdin's method, and our own script averages over energy, so counts and shares are approximate.", "A shell's centre is the mean energy of the middle 80% of its filled states, over all its element's atoms, and its marks are the means around their 10% and 90% points. Its count includes its share of the bonds, so a formally empty shell has one too.", "Energies are from the Fermi level, and states are counted down to −12 eV, or −17 for Sc 3d, Zr 4d, In 5s and In 5p. A shell may have gaps between its marks, so its centre is a mean and needn't be a level. Weight in a distant band can pull a mark far out, and the centre too.", "Densities of states are of both spins, and are converged to about 5%, except beside narrow peaks and in dips. Those at the Fermi level are averaged over about 0.1 eV, so beside a steep edge they take in its tail.", "The rest of the states lies in shells that aren't named, such as most elements' outer s, or in no orbital, as between the atoms. Most metals' empty p shells aren't projected on, so their neighbours' counts and shares take in part of that weight.", "The d shell of Sc is wide enough to take in part of the neighbours' states, so its weight in the filled states and at the Fermi level can be too high.", "These states are calculated without spin–orbit coupling, which would split Au 5d and In 5p."], "structure": {"cell": {"a": 3.186, "c": 8.181}, "sites": [["Sc", "1a", 0, 0, 0], ["Zr", "1a", 0, 0, 0.4648], ["Au", "1b", 0.5, 0.5, 0.2238], ["In", "1b", 0.5, 0.5, 0.7306]], "relaxed_in": "r²SCAN", "starting_structure": "a calculated one from the Alexandria database"}, "values": {"filled_shells": {"Sc 3d": {"electrons_per_atom": 1.9, "centre_eV": -1.98, "lower_mark_eV": -5.6, "upper_mark_eV": -0.2}, "Zr 4d": {"electrons_per_atom": 3.1, "centre_eV": -1.75, "lower_mark_eV": -5.5, "upper_mark_eV": -0.2}, "Au 5d": {"electrons_per_atom": 9.5, "centre_eV": -5.19, "lower_mark_eV": -6.0, "upper_mark_eV": -3.9}, "In 5s": {"electrons_per_atom": 1.1, "centre_eV": -6.01, "lower_mark_eV": -8.2, "upper_mark_eV": -2.9}, "In 5p": {"electrons_per_atom": 2.4, "centre_eV": -2.66, "lower_mark_eV": -6.4, "upper_mark_eV": -0.8}}, "states_at_the_fermi_level_per_eV_per_atom": 0.77, "mean_states_per_eV_per_atom_in_ranges_from_the_fermi_level": {"−1.5 to 0 eV": 0.67, "−0.3 to 0 eV": 0.71, "0 to 0.3 eV": 0.83, "0 to 1.5 eV": 0.79}, "shares_at_the_fermi_level_percent": {"Zr 4d": 43, "Sc 3d": 33, "In 5p": 7, "Au 5d": 3, "In 5s": 1, "the rest": 13}, "states_at_the_fermi_level_per_eV_per_atom_of_its_element": {"Sc 3d": 1.01, "Zr 4d": 1.3, "Au 5d": 0.1, "In 5s": 0.029, "In 5p": 0.23}}, "ground_state": {"method": "r²SCAN", "program": "our DFT code", "energy_above_hull_meV_per_atom": 71, "magnetic_order": "none"}, "notes_on_the_results": {"notes": ["Within 1.5 eV of the Fermi level the density of states, per eV and atom and averaged over about 0.1 eV, is highest (0.97) at +0.70 eV. Within 1.5 eV of the Fermi level it is lowest (0.41) at −1.20 eV."]}, "run_times": {"this_property": ["Our DFT code, r²SCAN single point with density of states (4 atoms, 605 k-points, 3,528-point k-mesh for the density of states): 52 s on 4 vCPUs (Intel Xeon)."]}}